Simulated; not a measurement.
{"formula": "Cs4Cu3F10", "space_group": "C2", "property": "band gap and magnetic moments under pressure", "method": {"name": "r²SCAN, from cells of slightly less and more volume with the shape and atoms relaxed, at 0 K", "program": "dft", "known_error": "In our tests of r²SCAN on nine mostly stiff crystals without moments, the gap's dE/d ln V was on average 1.0 eV from the measured one and its dE/dP 7 meV per GPa, though a soft crystal's error per GPa can be many times that, and those tests say nothing of a magnet's slopes."}, "notes": ["The remaining notes are on the crystal's structure and ground state.", "r²SCAN can choose the wrong magnetic order, or give one to a crystal that really has none."], "caution": "The crystal's structure or ground state is in some doubt; see the notes after the results.", "structure": {"cell": {"a": 14.046, "b": 6.253, "c": 7.945, "beta": 116.68}, "sites": [["Cs", "4c", 0.0363, 0, 0.2893], ["Cs", "4c", 0.1874, 0.5049, 0.7834], ["Cu", "2a", 0, 0.4775, 0], ["Cu", "4c", 0.1956, 0.5057, 0.312], ["F", "4c", 0.0637, 0.4999, 0.3282], ["F", "4c", 0.1059, 0.2668, 0.047], ["F", "4c", 0.1129, 0.6893, 0.0776], ["F", "4c", 0.1815, 0.0107, 0.7247], ["F", "4c", 0.2491, 0.7821, 0.5043]], "relaxed_in": "r²SCAN", "starting_structure": "a measured one from the Crystallography Open Database"}, "values": {"gap_slope_with_pressure_meV_per_GPa": -78.9, "gap_slope_with_log_volume_eV": 2.46, "least_direct_gap_slope_with_log_volume_eV": 2.43, "log_moment_slope_with_log_volume": 0.04, "hydrostatic_bulk_modulus_GPa": 31.2}, "ground_state": {"method": "r²SCAN", "program": "dft", "energy_above_hull_meV_per_atom": 3, "band_gap_eV": 1.24, "magnetic_order": "ferromagnetic", "kind_of_order_is_decided_in_this_method": false}, "notes_on_the_results": {"notes": ["With 2% less and more volume (steps of 0.02 in ln V), and the shape and atoms relaxed, in the same magnetic order, the pressure changes by +0.66 and −0.58 GPa, which is a bulk modulus of 31.2 GPa. Each 1% of volume changes a by 0.26%, b by 0.33% and c by 0.46%, and the angles too.", "The r²SCAN gap changes by −49 meV when squeezed and by +49 meV when stretched, so dE/d ln V is 2.46 eV and dE/dP is −78.9 meV per GPa.", "The least direct gap changes by −49 meV when squeezed and by +49 meV when stretched, so its dE/d ln V is 2.43 eV and its dE/dP is −77.9 meV per GPa.", "The integral of the spin density's size, which is 0.19 μB per atom, changes by −0.09% when squeezed and by +0.09% when stretched, so d ln m/d ln V is 0.04. The net moment doesn't change.", "The remaining notes are on the crystal's structure and ground state.", "The crystal's relaxation began in space group P-1 with 17 atoms in the primitive cell, and didn't keep that symmetry.", "The magnetic order is undecided, since an order that lay near or below parallel spins in rougher runs has no final run on this structure.", "Without a U, the gap in r²SCAN of a compound with moments on an open d shell can be several times too narrow."]}, "run_times": {"this_property": ["r²SCAN relaxation in a fixed cell, 9 runs (17 atoms, 144 k-points, spin-polarised): from 55 s (1 step) to 2.9 min (6 steps) on 16 vCPUs (AMD EPYC), summing to 18 min.", "r²SCAN single point with band energies, 3 runs (17 atoms, 144 k-points, bands at 36 k-points, spin-polarised): 46 to 50 s each on 16 vCPUs (AMD EPYC), summing to 2.4 min.", "Together these used 5.3 vCPU-hours."]}}